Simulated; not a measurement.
{"formula": "Ca8BiAs5", "space_group": "I-4", "property": "orbital make-up of the electronic states", "method": {"name": "r²SCAN+rVV10, with Löwdin's projections of the states", "program": "our DFT code", "known_error": "In our tests on 61 crystals, our DFT code and VASP agreed within 0.05 eV on a centre and 1 point on a share nine times in ten, but another choice of orbitals often changes a share by 10 to 60% of itself, and typically moves a centre by 0.1 eV, or by 0.3 for an early metal's d and 0.7 for a metal's p."}, "notes": ["Our DFT code projects the states on free atoms' orbitals, made orthogonal by Löwdin's method, and our own script averages over energy, so counts and shares are approximate.", "A shell's centre is the mean energy of the middle 80% of its filled states, over all its element's atoms, and its marks are the means around their 10% and 90% points. Its count includes its share of the bonds, so a formally empty shell has one too.", "Energies are from the Fermi level, and states are counted down to −17 eV. A shell may have gaps between its marks, so its centre is a mean and needn't be a level. Weight in a distant band can pull a mark far out, and the centre too.", "Densities of states are of both spins, and are converged to about 5%, except beside narrow peaks and in dips. Those at the Fermi level are averaged over about 0.1 eV, so beside a steep edge they take in its tail.", "The rest of the states lies in shells that aren't named, such as most elements' outer s, or in no orbital, as between the atoms. Most metals' empty p shells aren't projected on, so their neighbours' counts and shares take in part of that weight.", "The empty d shell of Ca is projected on for the shares, and not for the counts.", "The d shell of Ca is wide enough to take in part of the neighbours' states, so its weight at the Fermi level can be too high.", "These states are calculated without spin–orbit coupling, which would split Bi 6p."], "caution": "The crystal's structure or ground state is in some doubt; see the notes after the results.", "values": {"filled_shells": {"Bi 6s": {"electrons_per_atom": 1.8, "centre_eV": -10.17, "lower_mark_eV": -10.4, "upper_mark_eV": -9.0}, "Bi 6p": {"electrons_per_atom": 4.5, "centre_eV": -1.41, "lower_mark_eV": -2.8, "upper_mark_eV": -0.2}, "As 4s": {"electrons_per_atom": 1.8, "centre_eV": -9.47, "lower_mark_eV": -9.7, "upper_mark_eV": -8.8}, "As 4p": {"electrons_per_atom": 4.8, "centre_eV": -1.33, "lower_mark_eV": -2.6, "upper_mark_eV": -0.4}}, "states_at_the_fermi_level_per_eV_per_atom": 0.62, "mean_states_per_eV_per_atom_in_ranges_from_the_fermi_level": {"−1.5 to 0 eV": 0.93, "−0.3 to 0 eV": 0.54, "0 to 0.3 eV": 0.4, "0 to 1.5 eV": 0.095}, "shares_at_the_fermi_level_percent": {"As 4p": 48, "Bi 6p": 25, "Ca 3d": 23, "the rest": 3}, "states_at_the_fermi_level_per_eV_per_atom_of_its_element": {"Ca 3d": 0.25, "Bi 6s": 0.004, "Bi 6p": 2.21, "As 4s": 0.006, "As 4p": 0.84}}, "structure": {"cell": {"a": 9.05, "c": 8.916}, "sites": [["Ca", "8g", 0.0695, 0.1877, 0.3129], ["Ca", "8g", 0.076, 0.3351, 0.9445], ["Bi", "2a", 0, 0, 0], ["As", "2c", 0, 0.5, 0.25], ["As", "8g", 0.1311, 0.2521, 0.6294]], "relaxed_in": "r²SCAN+rVV10", "starting_structure": "a calculated one from the Alexandria database"}, "ground_state": {"method": "r²SCAN+rVV10", "program": "our DFT code", "energy_above_hull_meV_per_atom": 47, "magnetic_order": "none"}, "notes_on_the_results": {"notes": ["Within 1.5 eV of the Fermi level the density of states, per eV and atom and averaged over about 0.1 eV, is highest (1.28) at −0.75 eV. It stays above half of that from −1.03 to −0.28 eV. Within 1.5 eV of the Fermi level it is lowest (0.000) at +1.45 eV.", "The remaining notes are on the crystal's structure and ground state.", "The ground state's Fermi level lies about 0.6 eV below a gap of about 1.6 eV, with 2 holes between them for every 14 atoms.", "Spin–orbit coupling takes the ground state's density of states at the Fermi level from 0.62 to 0.44 per eV per atom. So large a change may come from a sharp peak, and is then unreliable."]}, "run_times": {"this_property": ["Our DFT code, r²SCAN+rVV10 single point with density of states, 2 runs (14 atoms, 6×6×6 k-mesh, 11×11×11 k-mesh for the density of states): 88 to 92 s each on 16 vCPUs.", "Of these, the runs added for the analysis of the shells (methods run: r²SCAN+rVV10) used 25 vCPU-minutes.", "Of these, the runs added for the analysis of the Fermi level (methods run: r²SCAN+rVV10) used 23 vCPU-minutes.", "A calculation may also rest on runs that weren't added for it."]}}